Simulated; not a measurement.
{"formula": "ZrIn", "space_group": "P4/mmm", "property": "orbital make-up of the electronic states", "method": {"name": "r²SCAN, with Löwdin's projections of the states", "program": "our DFT code", "known_error": "In our tests on 61 crystals, our DFT code and VASP agreed within 0.05 eV on a centre and 1 point on a share nine times in ten, but another choice of orbitals often changes a share by 10 to 60% of itself, and typically moves a centre by 0.1 eV, or by 0.3 for an early metal's d and 0.7 for a metal's p."}, "notes": ["Our DFT code projects the states on free atoms' orbitals, made orthogonal by Löwdin's method, and our own script averages over energy, so counts and shares are approximate.", "A shell's centre is the mean energy of the middle 80% of its filled states, over all its element's atoms, and its marks are the means around their 10% and 90% points. Its count includes its share of the bonds, so a formally empty shell has one too.", "Energies are from the Fermi level, and states are counted down to −17 eV. A shell may have gaps between its marks, so its centre is a mean and needn't be a level. Weight in a distant band can pull a mark far out, and the centre too.", "Densities of states are of both spins, and are converged to about 5%, except beside narrow peaks and in dips. Those at the Fermi level are averaged over about 0.1 eV, so beside a steep edge they take in its tail.", "The rest of the states lies in shells that aren't named, such as most elements' outer s, or in no orbital, as between the atoms. Most metals' empty p shells aren't projected on, so their neighbours' counts and shares take in part of that weight.", "These states are calculated without spin–orbit coupling, which would split In 5p."], "values": {"filled_shells": {"Zr 4d": {"electrons_per_atom": 3.1, "centre_eV": -1.57, "lower_mark_eV": -4.7, "upper_mark_eV": -0.3}, "In 5s": {"electrons_per_atom": 1.1, "centre_eV": -6.16, "lower_mark_eV": -8.2, "upper_mark_eV": -3.1}, "In 5p": {"electrons_per_atom": 2.3, "centre_eV": -2.78, "lower_mark_eV": -6.5, "upper_mark_eV": -0.9}}, "states_at_the_fermi_level_per_eV_per_atom": 0.58, "mean_states_per_eV_per_atom_in_ranges_from_the_fermi_level": {"−1.5 to 0 eV": 0.73, "−0.3 to 0 eV": 0.66, "0 to 0.3 eV": 0.55, "0 to 1.5 eV": 0.55}, "shares_at_the_fermi_level_percent": {"Zr 4d": 78, "In 5p": 15, "In 5s": 2, "the rest": 5}, "states_at_the_fermi_level_per_eV_per_atom_of_its_element": {"Zr 4d": 0.9, "In 5s": 0.024, "In 5p": 0.18}}, "structure": {"cell": {"a": 3.146, "c": 4.432}, "sites": [["Zr", "1a", 0, 0, 0], ["In", "1d", 0.5, 0.5, 0.5]], "relaxed_in": "r²SCAN", "starting_structure": "a calculated one from the Materials Project"}, "ground_state": {"method": "r²SCAN", "program": "our DFT code", "energy_above_hull_meV_per_atom": 0, "magnetic_order": "none"}, "notes_on_the_results": {"notes": ["Within 1.5 eV of the Fermi level the density of states, per eV and atom and averaged over about 0.1 eV, is highest (0.96) at −0.65 eV. It stays above half of that from −2.93 to +0.38 eV, which reaches beyond those 1.5 eV. Within 1.5 eV of the Fermi level it is lowest (0.41) at +0.60 eV."]}, "run_times": {"this_property": ["Our DFT code, r²SCAN single point with density of states (2 atoms, 968 k-points, 6,615-point k-mesh for the density of states): 10 s on 4 vCPUs (AMD EPYC)."]}}